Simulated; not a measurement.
{"formula": "BiCuO2", "space_group": "C2/m", "property": "phonon spectrum", "method": {"name": "harmonic phonons by finite displacements in r²SCAN", "program": "Our DFT code for the forces and phonopy 4.13 for the interpolation, with our own scripts for the force constants and sums", "known_error": "In our tests of r²SCAN, 11 of 136 crystals with a measured structure had an imaginary mode, and in 7 crystals whose lowest mode was at 20i to 73i cm⁻¹, VASP's lay within 9 cm⁻¹ of it."}, "notes": ["The force constants are from frozen waves at 6 distinct wavevectors, on a superlattice that is at least 7 Å across.", "The LO–TO splitting is from Born charges and ε∞ found by perturbation theory in our DFT code with r²SCAN.", "The optical frequencies at Γ are without the shift of the longitudinal modes.", "The zone's boundary is listed only where a wave doubles the cell.", "The dispersion's lines are in the reciprocal axes of the conventional cell, and run from Γ up to the wave that doubles the primitive cell. A point with * is interpolated, which is least sure for the lowest branches, and can make a real mode imaginary. At ζ = 0 the longitudinal modes have their shift for that direction. On a superlattice under 10 Å across, a low mode with * can be off by half or more, as one was in our test of HfVGe.", "A negative frequency is an imaginary one.", "Wavevectors q are in the reciprocal axes of the conventional cell.", "The vibrations are calculated without spin–orbit coupling, which can shift them with such heavy atoms.", "The remaining notes are on the crystal's structure and ground state.", "r²SCAN binds monovalent Cu in oxides too weakly against divalent Cu and the metal, by about 0.1 eV for each Cu atom in our test against measurement. So it makes Cu₂O unstable against CuO and Cu, though the real one is stable.", "r²SCAN puts Cu's and Ag's filled d levels too high, so such a compound's gap is typically 0.8 to 1.5 eV too narrow, and can close.", "With spin–orbit coupling a gap in r²SCAN is usually too narrow, so it needn't be nearer the real one than the gap without."], "caution": "Some of these results are doubtful; see the notes after them.", "structure": {"cell": {"a": 11.408, "b": 3.594, "c": 6.799, "beta": 99.35}, "sites": [["Bi", "4i", 0.2442, 0, 0.7363], ["Cu", "2a", 0, 0, 0], ["Cu", "2d", 0, 0.5, 0.5], ["O", "4i", 0.1515, 0, 0.1294], ["O", "4i", 0.3415, 0, 0.4897]], "relaxed_in": "r²SCAN", "starting_structure": "a calculated one from the Alexandria database"}, "values": {"has_imaginary_modes": true, "most_imaginary_frequency_cm-1": -28, "most_imaginary_at": "q = (1/2, 1/2, 1/2)", "highest_frequency_cm-1": 709, "optical_frequencies_at_gamma_cm-1": [52, 70, 76, 80, 104, 105, 131, 181, 193, 215, 229, 231, 232, 334, 343, 367, 429, 619, 647, 657, 662], "highest_longitudinal_frequency_at_gamma_cm-1": 705, "frequencies_at_zone_boundary_cm-1": {"q = (1/2, 1/2, 1/2)": [-28, 58, 59, 75, 79, 81, 96, 100, 102, 122, 158, 179, 200, 207, 214, 267, 326, 373, 393, 420, 575, 616, 631, 674], "q = (1, 0, 0)": [21, 22, 33, 52, 70, 89, 104, 110, 111, 133, 138, 156, 186, 219, 248, 281, 330, 368, 396, 398, 607, 653, 655, 709], "q = (1, 0, 1/2)": [22, 46, 52, 64, 77, 78, 93, 103, 110, 121, 176, 178, 219, 221, 228, 259, 338, 365, 395, 413, 617, 628, 663, 701], "q = (0, 0, 1/2)": [28, 39, 44, 46, 75, 78, 81, 98, 118, 147, 149, 198, 200, 222, 258, 261, 341, 350, 359, 490, 619, 650, 655, 674], "q = (1/2, 1/2, 0)": [38, 48, 68, 69, 83, 85, 94, 100, 130, 145, 150, 180, 199, 208, 233, 233, 328, 359, 412, 418, 576, 615, 632, 674]}, "dispersion_cm-1": {"(ζ, 0, 0)": {"ζ = 0": [0, 0, 0, 52, 70, 76, 80, 104, 108, 131, 181, 193, 216, 229, 231, 246, 334, 343, 367, 434, 619, 648, 657, 706], "ζ = 1/4*": [7, 11, 31, 52, 73, 76, 81, 101, 106, 130, 179, 187, 217, 223, 237, 244, 339, 349, 365, 431, 619, 640, 664, 705], "ζ = 1/2*": [14, 21, 42, 53, 76, 81, 89, 96, 104, 128, 168, 185, 190, 228, 242, 253, 344, 362, 363, 422, 617, 636, 668, 706], "ζ = 3/4*": [20, 26, 34, 52, 72, 91, 97, 103, 106, 130, 158, 159, 186, 223, 245, 271, 337, 365, 381, 411, 610, 644, 664, 708], "ζ = 1": [21, 22, 33, 52, 70, 89, 104, 110, 111, 133, 138, 156, 186, 219, 248, 281, 330, 368, 396, 398, 607, 653, 655, 709]}, "(0, ζ, 0)": {"ζ = 0": [0, 0, 0, 52, 76, 80, 99, 105, 125, 131, 181, 193, 215, 231, 232, 320, 334, 343, 429, 435, 619, 647, 657, 662], "ζ = 1/12*": [-3, 17, 34, 62, 77, 81, 98, 105, 125, 131, 181, 191, 216, 227, 244, 317, 327, 342, 429, 434, 615, 647, 656, 659], "ζ = 1/4*": [32, 46, 64, 77, 81, 98, 99, 103, 124, 132, 176, 187, 203, 218, 273, 288, 308, 335, 426, 427, 596, 634, 648, 657], "ζ = 1/2*": [38, 56, 66, 70, 79, 88, 91, 106, 114, 152, 158, 163, 202, 210, 235, 238, 329, 354, 415, 416, 576, 617, 631, 674], "ζ = 3/4*": [44, 57, 72, 89, 93, 93, 100, 102, 120, 120, 155, 184, 207, 231, 247, 294, 332, 334, 397, 401, 597, 626, 632, 694], "ζ = 1": [21, 22, 33, 52, 70, 89, 104, 110, 111, 133, 138, 156, 186, 219, 248, 281, 330, 368, 396, 398, 607, 653, 655, 709]}, "(0, 0, ζ)": {"ζ = 0": [0, 0, 0, 52, 70, 80, 87, 104, 119, 131, 182, 193, 229, 231, 231, 260, 334, 343, 367, 490, 619, 655, 657, 669], "ζ = 1/8*": [9, 10, 17, 51, 70, 78, 89, 103, 119, 130, 180, 194, 218, 230, 241, 260, 334, 344, 366, 490, 619, 654, 656, 670], "ζ = 1/4*": [18, 21, 32, 49, 72, 76, 90, 101, 120, 129, 173, 196, 208, 227, 250, 260, 337, 346, 364, 490, 619, 652, 656, 672], "ζ = 3/8*": [25, 32, 42, 47, 74, 75, 87, 99, 119, 136, 161, 199, 200, 224, 256, 261, 340, 349, 361, 490, 619, 651, 655, 673], "ζ = 1/2": [28, 39, 44, 46, 75, 78, 81, 98, 118, 147, 149, 198, 200, 222, 258, 261, 341, 350, 359, 490, 619, 650, 655, 674]}}, "density_of_states": {"bin_width_cm-1": 40, "percent_of_modes": [3, 15, 18, 9, 6, 9, 5, 3, 6, 4, 4, 1, 0, 0, 2, 8, 5, 2], "percent_imaginary": 0.1}, "mean_frequency_cm-1": null, "zero_point_energy_meV_per_atom": null, "vibrational_entropy_J_per_K_mol_atoms": null, "isochoric_heat_capacity_J_per_K_mol_atoms": null}, "ground_state": {"method": "r²SCAN", "program": "our DFT code", "energy_above_hull_meV_per_atom": 100, "magnetic_order": "none"}, "notes_on_the_results": {"notes": ["There are imaginary modes at 1 of the 6 wavevectors that were calculated. The lowest calculated mode is 28i cm⁻¹ at q = (1/2, 1/2, 1/2). It has 59% of its kinetic energy on Cu, 21% on Bi and 20% on O. Cu moves furthest. So the crystal would distort at 0 K, unless zero-point motion prevents it. Heat can make such a structure stable, which harmonic phonons can't show.", "The sums over the modes don't count as values, since they need every mode to be real. With every imaginary mode, which is 0.1% of all, taken as a real one of the same size, the sums over the zone give a mean frequency of 257 cm⁻¹, a zero-point energy of 47.7 meV per atom, and at 298 K an entropy of 30.3 and a heat capacity of 21.1 J/(K·mol of atoms). The lowest gap in the spectrum runs from 490 to 575 cm⁻¹.", "The remaining notes are on the crystal's structure and ground state.", "Another structure of this formula, one from the Materials Project in space group P2_1/m, lies 51 meV per atom below the crystal."]}, "run_times": {"this_property": ["Our DFT code, r²SCAN single point, 21 runs (8 atoms, 192 k-points): 14 to 35 s each on 4 vCPUs, summing to 9.3 min.", "Our DFT code, r²SCAN single point, 53 runs (16 atoms, 96 k-points): 13 to 27 s each on 16 vCPUs, summing to 16 min.", "Our DFT code, r²SCAN DFPT permittivity and Born charges with their ground state (8 atoms, 120 k-points, further k-points of its own for the field's response): 23 s on 16 vCPUs (AMD EPYC).", "phonopy, phonon spectrum and thermal properties from given force constants (8 atoms): 4 s on 4 vCPUs (AMD EPYC).", "phonopy, phonon density of states from given force constants (8 atoms): 2 s on 4 vCPUs (AMD EPYC).", "phonopy, phonon dispersion from given force constants (8 atoms): 2 s on 4 vCPUs (AMD EPYC).", "Together these used 4.9 vCPU-hours."]}}